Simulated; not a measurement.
{"subject": "Diffusion of one Zn adatom at a close-packed step of Al(100)", "series": ["Adatoms at a close-packed step of Al(100), in which the adatom changes", "Zn adatoms at a close-packed step of metals' fcc (100) faces, in which the substrate's metal changes"], "substrate": "The cell has Al₈₀ and one adatom, in 11.28 × 12.93 Å at 84°, and is 23.8 Å high. It was cut from the fcc crystal (a = 3.990 Å in r²SCAN+rVV10), with close-packed rows along x, and its lowest 40 atoms are held. The slab is the vicinal (9 1 1) face, whose straight steps have no kinks and lie only four or five rows apart. The clean slab was relaxed in each semilocal method, also from one random shake, which found nothing lower by over 0.02 eV. No other reconstruction was tried, whatever the real face does.", "method": {"r²SCAN+rVV10": "Plane-wave PAW in the DFT code, with a cutoff of 450 eV (the middle of a smooth one), 3 × 3 k-points centred on Γ, Gaussian smearing of 0.15 eV extrapolated to zero, and a dipole correction. Sites and saddles were run without spin, unless a test of each found a lower magnetic state. Each site and saddle is converged to 0.03 eV/Å on DFT's own forces, and each saddle's DFT curvature along its path is negative or nearly zero, unless a doubt says otherwise. Forces had an SCF tolerance of 1e-6 eV an atom, which is looser than the default. Each energy had the default, and the program's search for lower electronic states.", "PBEsol": "Converged in the same way at its own lattice constant (+0.6%), with a cutoff of 420 eV. Its points began at r²SCAN+rVV10's, and it had no search of its own for other sites or paths.", "RPBE": "Converged in the same way at its own lattice constant (+1.9%), with a cutoff of 420 eV. Its points began at r²SCAN+rVV10's, and it had no search of its own for other sites or paths.", "search": "The learned potential PET-MAD-S v1.6.0, corrected to this case's 33 r²SCAN+rVV10 points, proposed the structures. From 20 unlike places it found 4 sites and traced 6 paths between sites, and 1 exchange with one surface atom, of which DFT followed the lowest if it came within about 0.6 eV of the hops. Every energy here is DFT's, but which sites a saddle joins, and the stability of each point in other directions, rest on that corrected potential.", "left_out": "The energies have no zero-point or thermal part, and no spin–orbit coupling. The cell is neutral, and the surface has no defects but those named."}, "known_errors": ["Against 5 measured barriers along steps, r²SCAN+rVV10's median error is 35% (0.27 eV), and against 10 measured Ehrlich–Schwoebel barriers it is 0.15 eV (120% of their mean size), with 0.68 eV the worst. PBEsol's are 39% and 136%, and RPBE's 30% and 98%. Always guessing the median measured value would err by 18% and 0.05 eV (44%), so both miss our marks. It was noticed afterwards that one measured descent probably counts from a trap at the step's brink. Counted so, r²SCAN+rVV10's median error falls to 0.10 eV (85%), which still misses. Real steps have kinks, at which descent can be easier. On flat faces, mostly of metals, r²SCAN+rVV10's barriers have a median error of 26% against 87 measurements, which misses our mark of 20%.", "Against 26 measured adsorption energies of metal atoms, nearly all on metals, r²SCAN+rVV10's median error is 26% (0.53 eV; always guessing the measured median gives 15%), and it binds too strongly in 21. That misses our mark of 10%.", "A harder search from other starts, begun on another potential, was made for 7 random cases of this sort (1 slower one had not ended, and may do worse). It changed none of 27 barriers by over 0.03 eV, and 1 more had a value in only one of the searches. Rearranged structures are only met by chance, and it met one over 0.1 eV below the usual search's lowest in none of those cases.", "In 4 random cases at steps, one more layer with a finer k-mesh and more vacuum changed barriers by a mean of 0.02 eV (4% of their mean size) and at most 0.05 eV, and adsorption energies by a mean of 0.01 eV (1% or less of their mean size) and at most 0.01 eV. It changed one case's Ehrlich–Schwoebel barriers by more, from +0.09 to -0.06 eV by a hop, and from -0.07 to -0.16 by exchange. Wider terraces weren't tried. "], "meanings": "An adsorption energy is from the clean slab and the free atom, and is negative where the atom binds. The terrace's hop runs along the step, between the first and second rows behind the edge's own. A barrier for descending counts from the lowest site at the brink, or from the terrace's if the brink has none. An Ehrlich–Schwoebel barrier is the descent's saddle less that of the terrace's hop. In an exchange the adatom takes the place of an atom of the edge, and pushes it out to the step's foot. Exchange on the terrace and along the foot isn't covered, though on some (100) faces it is the terrace's easier move.", "energies_eV": {"barrier for hopping on the terrace": {"r²SCAN+rVV10": 0.716}, "barrier for hopping along the step's foot": {"r²SCAN+rVV10": 0.415, "PBEsol": 0.372, "RPBE": 0.281}, "barrier for descending by a hop": {"r²SCAN+rVV10": 0.789, "PBEsol": 0.72, "RPBE": 0.477}, "Ehrlich–Schwoebel barrier, by a hop": {"r²SCAN+rVV10": 0.059, "PBEsol": 0.076, "RPBE": 0.01}, "barrier for descending by exchange": {"r²SCAN+rVV10": 0.609, "PBEsol": 0.536, "RPBE": 0.534}, "Ehrlich–Schwoebel barrier, by exchange": {"r²SCAN+rVV10": -0.121, "PBEsol": -0.108, "RPBE": 0.067}, "energy at the step's foot, from the terrace": {"r²SCAN+rVV10": -0.156, "PBEsol": -0.163, "RPBE": -0.102}, "adsorption energy at the step's foot": {"r²SCAN+rVV10": -1.555, "PBEsol": -1.497, "RPBE": -0.766}}, "agreement_between_methods": ["The barrier for hopping along the step's foot spans 0.134 eV among these 3 methods, or 38% of their mean size.", "They disagree on the sign of the Ehrlich–Schwoebel barrier, by exchange.", "The adsorption energy at the step's foot spans 0.789 eV among these 3 methods, or 62% of their mean size.", "Of descent by a hop and descent by exchange, descent by a hop is lower in RPBE, while descent by exchange is lower in r²SCAN+rVV10 and PBEsol."], "rates_per_second": {"about": "At 25, 100, 250 and 400 °C, for crossing one copy of that saddle from the site that its barrier counts from, by transition-state theory with no tunnelling or recrossing. Every method takes r²SCAN+rVV10's prefactors, which treat the adatom alone, on a held slab, as a quantum harmonic oscillator. The prefactors haven't been checked against measurements, and an error of 0.1 eV in a barrier changes a rate 49-fold at 25 °C and 5.6-fold at 400 °C.", "hopping on the terrace": {"prefactor": "6.1e12, 6.0e12, 5.9e12, 5.9e12 (from vibrations of 3.6, 4.4 and 4.4 THz at the site, and 3.4 and 3.6 THz across the saddle)", "r²SCAN+rVV10": "4.8e0, 1.3e3, 7.5e5, 2.6e7", "PBEsol": "1.1e2, 1.5e4, 4.4e6, 1.0e8", "RPBE": "8.4e4, 3.1e6, 2.0e8, 2.0e9", "fastest_over_slowest": "1.7e4, 2.5e3, 2.6e2, 76"}, "hopping along the step's foot": {"prefactor": "4.8e12, 4.7e12, 4.7e12, 4.7e12 (from vibrations of 3.4, 3.7 and 4.3 THz at the site, and 3.1 and 3.8 THz across the saddle)", "r²SCAN+rVV10": "4.6e5, 1.2e7, 4.7e8, 3.7e9", "PBEsol": "2.5e6, 4.5e7, 1.2e9, 7.7e9", "RPBE": "8.5e7, 7.6e8, 9.2e9, 3.7e10", "fastest_over_slowest": "1.8e2, 65, 20, 10"}, "descending by a hop": {"prefactor": "7.0e12, 7.0e12, 6.9e12, 6.9e12 (from vibrations of 3.8, 4.4 and 4.6 THz at the site, and 3.3 and 3.4 THz across the saddle)", "r²SCAN+rVV10": "3.2e-1, 1.5e2, 1.7e5, 8.5e6", "PBEsol": "4.8e0, 1.3e3, 8.0e5, 2.8e7", "RPBE": "6.1e4, 2.5e6, 1.7e8, 1.8e9", "fastest_over_slowest": "1.9e5, 1.6e4, 1.0e3, 2.2e2"}, "descending by exchange": {"prefactor": "6.1e12, 6.0e12, 5.9e12, 5.9e12 (assumed to be that for hopping on the terrace, so these rates may be tenfold off or more)", "r²SCAN+rVV10": "3.1e2, 3.6e4, 8.1e6, 1.6e8", "PBEsol": "5.3e3, 3.5e5, 4.1e7, 5.7e8", "RPBE": "5.7e3, 3.7e5, 4.3e7, 5.9e8", "fastest_over_slowest": "19, 10, 5.3, 3.6"}}, "sites_and_saddles_in_r²SCAN+rVV10": {"terrace site": {"nearest_neighbours_A": "4 Al at 2.51", "distance_beyond_the_edge's_row_A": -4.12, "height_over_the_edge's_row_A": 1.32, "most_displaced_atom_of_the_slab": "Al, by 0.19 Å", "adatom's_Hirshfeld_moment_muB": 0.0, "change_in_the_work_function_eV": -0.1, "atoms_around_the_adatom_A": "Zn 0.00 0.00 0.00; Al -1.52 -1.31 -1.51; Al -1.53 1.70 -1.04; Al 1.53 1.70 -1.04; Al 1.52 -1.31 -1.51; Al 0.00 0.51 -3.22"}, "saddle on the terrace": {"energy_over_the_terrace_site_eV": 0.716, "nearest_neighbours_A": "1 Al at 2.49, 1 Al at 2.50", "distance_beyond_the_edge's_row_A": -4.13, "height_over_the_edge's_row_A": 1.85, "most_displaced_atom_of_the_slab": "Al, by 0.28 Å", "adatom's_Hirshfeld_moment_muB": 0.0, "change_in_the_work_function_eV": -0.16, "adatom's_rough_share_of_the_motion_along_the_path": 0.96, "atoms_around_the_adatom_A": "Zn 0.00 0.00 0.00; Al 0.00 -1.33 -2.11; Al 0.00 1.93 -1.60; Al -2.82 1.66 -1.56; Al 2.82 1.65 -1.56; Al -2.82 -1.10 -2.00; Al 2.83 -1.10 -2.01; Al -1.39 0.61 -3.76; Al 1.40 0.60 -3.76"}, "site at the brink": {"energy_over_the_terrace_site_eV": -0.015, "nearest_neighbours_A": "4 Al at 2.50", "distance_beyond_the_edge's_row_A": -1.3, "height_over_the_edge's_row_A": 1.29, "most_displaced_atom_of_the_slab": "Al, by 0.20 Å", "adatom's_Hirshfeld_moment_muB": 0.0, "change_in_the_work_function_eV": -0.13, "atoms_around_the_adatom_A": "Zn 0.00 0.00 0.00; Al 1.55 1.62 -1.10; Al -1.55 1.62 -1.10; Al -1.53 -1.34 -1.47; Al 1.53 -1.34 -1.47; Al 0.00 0.47 -3.20"}, "saddle of the descent by a hop": {"energy_over_the_terrace_site_eV": 0.774, "nearest_neighbours_A": "2 Al at 2.52", "distance_beyond_the_edge's_row_A": 0.41, "height_over_the_edge's_row_A": 1.85, "most_displaced_atom_of_the_slab": "Al, by 0.25 Å", "adatom's_Hirshfeld_moment_muB": 0.0, "change_in_the_work_function_eV": -0.19, "adatom's_rough_share_of_the_motion_along_the_path": 0.98, "atoms_around_the_adatom_A": "Zn 0.00 0.00 0.00; Al 1.65 -0.09 -1.90; Al -1.65 -0.09 -1.90; Al -0.01 1.68 -3.42; Al 1.40 -2.82 -2.27; Al -1.41 -2.83 -2.27; Al 0.00 -1.10 -4.01"}, "saddle of the descent by exchange": {"energy_over_the_terrace_site_eV": 0.594, "nearest_neighbours_A": "1 Al at 2.52, 1 Al at 2.53, 1 Al at 2.55, 1 Al at 2.72, 1 Al at 2.99", "distance_beyond_the_edge's_row_A": -0.55, "height_over_the_edge's_row_A": 0.47, "most_displaced_atom_of_the_slab": "Al, by 1.78 Å, with its neighbours 1 Zn at 2.55, 1 Al at 2.59, 1 Al at 2.72, 1 Al at 2.84 Å", "adatom's_Hirshfeld_moment_muB": 0.0, "change_in_the_work_function_eV": -0.01, "adatom's_rough_share_of_the_motion_along_the_path": 0.42, "atoms_around_the_adatom_A": "Zn 0.00 0.00 0.00; Al 2.40 0.68 -0.38; Al -0.80 -2.28 -0.75; Al -1.28 2.20 0.18; Al 0.73 -0.38 -2.59; Al 2.05 -2.05 -0.76; Al 0.64 2.37 -1.89; Al -2.07 -0.36 -2.48; Al -3.52 0.75 -0.37; Al -2.22 2.46 -2.22; Al -3.58 -2.04 -0.75"}, "site at the step's foot": {"energy_over_the_terrace_site_eV": -0.156, "nearest_neighbours_A": "2 Al at 2.56, 2 Al at 2.59, 1 Al at 2.72", "distance_beyond_the_edge's_row_A": 2.85, "height_over_the_edge's_row_A": -0.46, "most_displaced_atom_of_the_slab": "Al, by 0.18 Å", "adatom's_Hirshfeld_moment_muB": 0.0, "change_in_the_work_function_eV": -0.05, "atoms_around_the_adatom_A": "Zn 0.00 0.00 0.00; Al 1.54 -1.12 -1.71; Al -1.54 -1.12 -1.71; Al -1.48 1.75 -1.20; Al 1.47 1.76 -1.21; Al 0.00 -2.72 0.05; Al -0.01 0.64 -3.44; Al 2.84 -2.89 0.01; Al -2.85 -2.89 0.01"}, "saddle along the step's foot": {"energy_over_the_terrace_site_eV": 0.259, "nearest_neighbours_A": "1 Al at 2.52, 2 Al at 2.70, 1 Al at 2.74", "distance_beyond_the_edge's_row_A": 2.45, "height_over_the_edge's_row_A": 0.14, "most_displaced_atom_of_the_slab": "Al, by 0.32 Å", "adatom's_Hirshfeld_moment_muB": 0.0, "change_in_the_work_function_eV": -0.01, "adatom's_rough_share_of_the_motion_along_the_path": 0.9, "atoms_around_the_adatom_A": "Zn 0.00 0.00 0.00; Al -0.05 -0.66 -2.43; Al 1.39 -2.27 -0.49; Al -0.04 2.14 -1.65; Al -1.45 -2.27 -0.50; Al 2.79 -0.54 -2.14; Al -2.88 -0.55 -2.15; Al 2.80 2.24 -1.77; Al -2.87 2.23 -1.78"}}, "clean_surface": {"work_function_eV": {"r²SCAN+rVV10": 4.39, "PBEsol": 4.31, "RPBE": 4.2}}, "free_atom": {"moment_muB": {"r²SCAN+rVV10": 0.0, "PBEsol": 0.0, "RPBE": 0.0}}, "run_times": ["r²SCAN+rVV10 relaxation of a bulk metal in the DFT code (1 atoms): 7 s on 8 vCPUs (AMD EPYC).", "r²SCAN+rVV10 relaxation of a clean slab (80 atoms): 227 s on 16 vCPUs (Intel Xeon 6975P-C).", "search for sites and paths on the learned potential PET-MAD-S v1.6.0 (81 atoms): 344 s on 8 vCPUs (AMD EPYC).", "r²SCAN+rVV10 single points that steer the search in the DFT code, 6 runs (81 atoms): 9 to 24 s each on one H100.", "search for sites and paths on the learned potential PET-MAD-S v1.6.0, corrected to the DFT points so far, 3 runs (81 atoms): 155 to 481 s each on 8 vCPUs (Intel Xeon).", "r²SCAN+rVV10 points that settle a minimum, and its search for lower states, in the DFT code, 3 runs (81 atoms): 28 to 37 s each on one H100.", "r²SCAN+rVV10 points that settle a saddle, and its search for lower states, in the DFT code, 4 runs (81 atoms): 24 to 31 s each on one H100.", "r²SCAN+rVV10 single point of a clean slab, with the search for lower states, in the DFT code (80 atoms): 194 s on 16 vCPUs (Intel Xeon).", "r²SCAN+rVV10 states of a free atom in the DFT code (1 atoms): 23 s on 8 vCPUs (AMD EPYC).", "r²SCAN+rVV10 single points for the adatom's vibrations in the DFT code, 6 runs (81 atoms): 16 to 25 s each on one H100.", "PBEsol relaxation of a bulk metal in the DFT code (1 atoms): 5 s on 8 vCPUs (AMD EPYC).", "PBEsol relaxation of a clean slab, 2 runs (80 atoms): 22 to 77 s each on 16 vCPUs (Intel Xeon).", "PBEsol single point of a clean slab, with the search for lower states, in the DFT code (80 atoms): 128 s on 16 vCPUs (Intel Xeon).", "PBEsol states of a free atom in the DFT code (1 atoms): 11 s on 8 vCPUs (AMD EPYC).", "PBEsol points that settle a minimum, and its search for lower states, in the DFT code, 3 runs (81 atoms): 23 to 31 s each on one H100.", "PBEsol points that settle a saddle, and its search for lower states, in the DFT code, 4 runs (81 atoms): 23 to 30 s each on one H100.", "RPBE relaxation of a bulk metal in the DFT code (1 atoms): 6 s on 8 vCPUs (AMD EPYC).", "RPBE relaxation of a clean slab, 2 runs (80 atoms): 27 to 114 s each on 16 vCPUs (Intel Xeon, Intel Xeon 6975P-C).", "RPBE single point of a clean slab, with the search for lower states, in the DFT code (80 atoms): 258 s on 16 vCPUs (AMD EPYC 9755).", "RPBE states of a free atom in the DFT code (1 atoms): 7 s on 8 vCPUs (AMD EPYC).", "RPBE points that settle a minimum, and its search for lower states, in the DFT code, 3 runs (81 atoms): 21 to 43 s each on one H100.", "RPBE points that settle a saddle, and its search for lower states, in the DFT code, 4 runs (81 atoms): 24 to 34 s each on one H100."]}